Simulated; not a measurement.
{"film": "Rh", "face": "Rh(100)", "precursor": "[RhCl(PF3)2]2", "co_reactants": ["Al(CH3)3"], "about": "A calculated cycle of thermal atomic layer deposition (ALD), in growth on one face of the film itself, so it says nothing of nucleation on another material. Its values are calculated, and use a measurement only where they say so. The precursor and the process may never have been tried, and volatility wasn't calculated. * marks an adsorbed species, (g) a gas and (s) a solid. Formulas show which atoms are joined, and no multiple bonds.", "caveat": "In rev-vdW-DF2's tests of this slab with Cl, CO and an adatom, a finer k-mesh than the energies' moved an energy of adsorption by up to 0.01 eV (0.6%), a wider cell (where the site was the same) by 0.007 eV (0.4%), and more held layers by 0.02 eV (1.1%), where the percentages are of those energies' mean size.", "series": ["Thermal ALD on Rh(100) with Al(CH3)3, in which the metal's precursor changes", "Thermal ALD on Rh(100) from [RhCl(PF3)2]2, in which the co-reactant changes", "Thermal ALD from [RhCl(PF3)2]2 and Al(CH3)3, in which the film or its face changes"], "conditions": "[RhCl(PF3)2]2 at 10 Pa for 2 s, then Al(CH3)3 at 100 Pa for 10 s, each followed by 5 s in vacuum. Single RhCl(PF3)2 units are in equilibrium with larger molecules, which are taken to land as such units with no barrier. Single Al(CH3)3 units are in equilibrium with larger molecules, which are taken to land as such units with no barrier.", "method": {"slab": "The slab was cut from the crystal at rev-vdW-DF2's lattice (a = 3.811 Å), and is 7.6 Å thick, with its lowest 60% of atoms held. In rev-vdW-DF2 its surface energy is 14% above that of the lowest face that was tried, (111).", "dft": "Plane-wave PAW DFT in our DFT code. Each adsorbed fragment and each step was calculated alone on a slab about 11 to 14 Å wide. Learned potentials proposed poses and paths, and rev-vdW-DF2 gave the structures and the adsorbates' harmonic vibrations. r²SCAN+rVV10, optB88-vdW and RPBE are single points on those. optB88-vdW is close kin to rev-vdW-DF2, so their agreement shows little. RPBE has no dispersion, and can leave a molecule unbound on those structures, which acts as a false barrier to its landing, so its kinetics means little for bulky precursors.", "network": "The steps were listed by rule: the loss of each ligand, the scissions of small fragments, chosen transfers of H and of ligands, and the ways to volatile products. A step outside that list may be faster. A metal complex or silane that any of our cycles doses is taken only in the pose in which it lands, even where a step makes it on the face. Some have a form that is lower by 0.2 to about 2 eV, so such a step can be far too slow. No step here joins C* to C2*, which can matter. The co-reactant by itself runs on all this cycle's steps, which depend on the precursor's ligands, so its own deposit, and whether growth counts as self-limited, can differ greatly between cycles on one face.", "rates": "Harmonic transition-state theory, on the adsorbates' own modes less a saddle's lowest, with those under 50 cm⁻¹ raised to that, and ideal gases with their full entropy. There's no tunnelling, and equivalent paths count once. Diffusion and a molecule's landing in its adsorbed state are assumed to have no barrier. An atom joins or leaves a solid, with no barrier, as a bare adatom. On a flat face a lone one usually lies well above the solid, so the last ligand may leave more easily at a real step or island. A metal atom can also do so with one of the face's O, as at a kink, and in a further run with one halogen. Either can give etching, which may or may not be real. Where DFT's layers of a compound film's own elements, or of Al or Zn, gather into islands, atoms also pass straight between those and the solids, which can speed etching as well as growth, though a step's values are a lone adatom's. Other atoms first have to leave theirs.", "simulation": "Our own mean-field rate equations, with 15 sites a nm² and nothing fitted to measurements, ran from the clean face for up to 100 cycles. Residues can go on building up for thousands, so even a growth that isn't marked as still changing may later fall, or stop. By-products never return, one with a metal, Si or B but no C or H leaves no faster than its vapour pressure in that functional allows (where it isn't also a reactant, and the calculated solids and 100 Pa of O2 can make it up; RPBE's is often many powers of ten above the others', and can give false etching), and the face keeps its structure. In a cycle, residues stay on top and block the face, and a solid that their chemical potentials favour is only noted. The precursor was also run by itself, on the steps that all its cycles on this face share, and once more with its metal's carbides, nitrides, oxides and phosphides free to grow and one atomic layer of the film within reach. Any carbon of its own can also become graphite, with no barrier, in a third such run, and in no other. In those three its own O, and its N except on a nitride, are crowded as its other fragments are. No other solid has a surface of its own, so the model can miss the growth of an oxide that ends a real window. The cycles ended sooner only where they repeated exactly, or were very slow to integrate. Any others are marked as still changing if their deposit varied by over 5% plus 0.005 atoms a nm² in the last 30, unless they swing. A swing's mean can depend on the time steps. Bare foreign adatoms that are under 1e-20 a site name no solid, unless the face also holds islands of them, or bare carbon chains. A gas whose solids weren't calculated is assumed to have another halide's vapour pressure: RhCl3 takes RhI3's. In rev-vdW-DF2 at 300 °C, 37 pairs of one metal's like chlorides, bromides and iodides, of which at least one was under 100 Pa, differed by a mean 0.8 powers of ten (6% of the free energy of vaporisation), and Mo's and Rh's fluorides by up to 4.", "crowding": "A fragment's binding weakens as in DFT's layers of it, or of one with the same two or more atoms other than H, and steeply beyond the densest, which a small cell can make too sharp for a large ligand. Any other, and NH3, is raised by the layer's spreading pressure times its van der Waals footprint, and if it's volatile by at most its binding. Any attraction in DFT's layers is left out, unless single atoms gather into islands. A gas with a calculated vapour pressure counts as volatile above 1e-4 Pa, a sharp switch that can itself start or stop the growth. Only this cycle's own layers lend their curves, so another cycle on this face may crowd the same fragment differently. A molecule that may lie on top of the layer takes almost no room, so one that evaporates slowly can pile up past a layer. A metal complex's saddle is raised as its reactants are, and any other by the mean of its two sides. There are no hydrogen bonds between unlike species, so NH3 and H2O are hindered too much. In 5678 of our rev-vdW-DF2 calculations of a fragment or a saddle in a layer of another, made after this rule was chosen, the mean rise was 0.52 eV, and 0.80 eV by this rule, whose mean error was 0.50 eV (77% of the rises' mean size). 40% of those layers were of O, CO, Cl or F, and 75% on pure metals. A full layer can jam, since a step's products need their whole size in it, which can give a false lack of growth. Growth can be very sensitive to those sizes: making one residue 7% smaller cut one cycle's a hundredfold, and giving fragments that differ only in H their own sizes, in place of one, moved some onsets by over 200 K, in several functionals alike. The model also assumes that H crowds only H, that bare metal atoms crowd only each other, that a co-reactant's own O, N, halogen, Si, B, Al or Zn species crowd only each other (but for O beside a halide or oxide precursor), and that all the rest crowd each other. In DFT's layers those groups do crowd each other. The assumption stands in for a real layer's defects and for reactions on top of it, so the groups' amounts can add up to more than a real face holds. One further run has a single group."}, "checks_against_measurements": ["This model missed our pass mark against published processes (70% of each outcome right, and temperatures within 50 K, better than guessing their median and 75% in order). So did an earlier version, whose cases guided its changes. It ran at its own doses, on flat faces, and is fitted to no case, but wasn't built blind to any. Growth counted, self-limited or not, at any temperature that the paper tried, unless one foreign solid stayed favoured. The figures are rev-vdW-DF2's. Its new cases are too few for a pass. Of 6 processes that grew the metal, it grew it in 3, but all of those are just old cases with one more dose. In 6 that grew an oxide or a nitride, it grew no metal, but nothing else either. For 7 precursors, its temperatures of decomposition were a mean 219 K from the published ones (42% of the absolute temperature; +162 K with its sign), or 120 K (23%; +40 K) if their carbon can become graphite, against 85 K for guessing their median. Many of the published ones are only upper bounds, and one is disputed. On the old cases, which are no test of the changes, it grew the metal in 19 of the 24 that did (RPBE in 4, and rev-vdW-DF2 in 2 if every adsorbate crowds every other), and wrongly in 3 of the 11 that didn't. It was off by 78 K (16%; +58 K) in 18 lowest reported temperatures of growth, against 47 K for guessing, and by 267 K (50%; +255 K) in 8 of decomposition, or 126 K (24%; +37 K) with graphite, against 86 K. Temperatures outside 50 to 650 °C count as those ends, and without graphite 9 of the 15 precursors didn't decompose below 650 °C. Most of the processes that grew the metal burn the ligands of Ru, Rh or Ir, and none confirms the model's growth from a chloride, or of a silicide or an aluminide.", "The model also missed our pass mark on published processes for Co, Cu, Ni, Pt, W and four nitrides, with no silicide or aluminide among them. They were listed beforehand, but the model was then changed after runs on closely related cycles, and a few weren't calculated. In rev-vdW-DF2 it grew the metal in 13 of 15 that did (7 if every adsorbate crowds every other, and 4 in RPBE), though two of those were only a Cu precursor's own decomposition. The count stayed at 13 until more of nitrogen's steps were added, which made it 14, but that came after these results had been seen, so the gain is no test. It grew the metal in just 2 of 12 more that had been set aside as poorer tests. It grew a conducting nitride in 2 of 10 that did, and only from 450 °C. Of 28 that gave an oxide, another nitride or nothing, it wrongly grew the conductor in 11 (4 with that crowding), and nothing in 14. With O₂ or O₃ as the only co-reactant, all 12 processes of Co, Cu, Ni and W really gave oxides, but it gave the metal in 7. It was off by a mean 122 K (23% of the absolute temperature; +89 K with its sign) in 11 lowest reported temperatures of growth, most of all on the nitrides, against 79 K for guessing their median. In 11 temperatures of decomposition, many only bounds and none on Cu or Ni, it was off by 264 K (51%; +264 K), or 135 K (26%; +84 K) with graphite, against 66 K. Those figures count as 650 °C the 2 that didn't grow below that, and the 7 that didn't decompose (1 with graphite).", "Against the tabulated enthalpies of 26 whole reactions of 12 precursors (halides, carbonyls and RuO₄), for each molecule of precursor, the mean absolute error was 1.57 eV (47% of the mean size) in rev-vdW-DF2, 1.59 (47%) in r²SCAN+rVV10, 1.94 (57%) in optB88-vdW and 1.76 (52%) in RPBE. Every one was too far uphill in every method, so the methods' spread doesn't show this error. VASP repeated three of them in all but RPBE, and was a further 0.05 to 0.36 eV uphill (2% to 13% of the error). In rev-vdW-DF2, 93 differences between them of over 0.3 eV (5.1 on average) were 15% off, and 95% had the right sign. So rev-vdW-DF2 missed our pass mark (0.5 eV and 15%). For 3 that burn two precursors' ligands, the mean absolute error was 5.53 eV (8.9% of the mean size) in rev-vdW-DF2, 4.46 (7.1%) in r²SCAN+rVV10, 5.67 (9.1%) in optB88-vdW and 4.88 (7.8%) in RPBE. So rev-vdW-DF2 missed our pass mark (the same).", "Against 15 barriers of small molecules on Ru, Rh, Ir and NiAl, derived from measurements (three are those of functionals that match molecular beams, one of them RPBE), the mean absolute error was 0.41 eV (46% of the mean size) in rev-vdW-DF2, 0.50 (55%) in r²SCAN+rVV10, 0.35 (39%) in optB88-vdW and 0.16 (18%) in RPBE. On average rev-vdW-DF2 put the 7 from the gas 0.56 eV (77%) too low, the 5 splittings on the surface 0.29 eV (31%) too low and the 3 recombinations 0.28 eV (22%) too high. In rev-vdW-DF2, 29 differences between them of over 0.2 eV (0.87 on average) were 58% off, and 86% had the right sign. So rev-vdW-DF2 missed our pass mark (0.2 eV and 25%, with differences under 50% off and 85% right in sign). RPBE met it. Trends between faces are barely tested. No measured case had a halogen, a precursor or a large ligand, or was on Mo or a silicide.", "Against 9 binding energies of H, O and small molecules on Ru, Rh and Ir, derived from measurements, the mean absolute error was 0.33 eV (29% of the mean size) in rev-vdW-DF2, 0.49 (43%) in r²SCAN+rVV10, 0.33 (29%) in optB88-vdW and 0.29 (25%) in RPBE. In rev-vdW-DF2, all of them were too strong. RPBE's error is mostly that of NH₃ and two alkanes, which it binds too weakly or not at all. In rev-vdW-DF2, 7 differences between them of over 0.2 eV (0.61 on average) were 25% off, and 100% had the right sign. So rev-vdW-DF2 missed our pass mark (0.2 eV and 25%, with differences under 50% off and 85% right in sign). Trends between faces are barely tested. No measured case had a halogen, a precursor or a large ligand, or was on Mo or a compound."], "this_network": {"fragments": 58, "steps": {"with a saddle": 67, "with no saddle on their lowest proposed path": 5, "with an estimated top": 4, "dropped, since a fragment of theirs falls apart by itself": 6}, "layers": 14}, "how_steps_are_given": "Each functional's list is the reaction energy and the barrier (electronic, in eV), and log10 of the rate constant per second at 200, 300 and 400 °C. All are for the bare face, and count from reactants that lie apart, so crowding changes them. A rate is the constant times each reactant's coverage, and a landing's is for one site at its dose's pressure. The bonds and the prefactor are rev-vdW-DF2's, and the prefactor goes with the electronic barrier at 300 °C. The lists of fastest steps rank only scissions, chosen transfers and desorption, and not additions or most other reverse steps, which may be faster.", "cycle": {"simulation": "rev-vdW-DF2's at 400 °C", "outcome": "no growth of Rh, with solid C favoured", "route": "A closed route for one unit of film, which doesn't run at any useful rate. It's pieced together from the commonest steps in any of that simulation's cycles, with a preference for taking up a co-reactant and for ordinary by-products.", "net": {"reaction": "RhCl(PF3)2(g) + 1/6 Al(CH3)3(g) → Rh(s) + 1/6 AlCl3(g) + 2 PF3(g) + 1/4 C2H4(g) + 1/2 HCl(g)", "electronic energy, and free energy at 200, 300 and 400 °C with each gas at 1 bar, in eV": {"rev-vdW-DF2": [-0.36, -1.65, -1.88, -2.11], "r²SCAN+rVV10": [0.13, -1.16, -1.39, -1.62], "optB88-vdW": [-0.34, -1.62, -1.86, -2.09], "RPBE": [-0.14, -1.42, -1.66, -1.89]}, "agreement": "The functionals agree on the sign at 300 °C, where they differ by up to 0.49 eV, or 29% of its mean size.", "by_other_methods": {"about": "Enthalpy at 298 K, partly from measurement. The gases and the solid's free atoms are in each method, in Gaussians, with rev-vdW-DF2's vibrations. The atoms condense by their elements' measured enthalpies of sublimation (CRC Handbook, 2000), and a compound forms from its elements in rev-vdW-DF2. It has no spin–orbit coupling, whose lowering of a heavy atom would put deposition further downhill. No rate or simulation uses it. Against the tabulated enthalpies of 12 reductions of gaseous halides and oxides by H₂, the mean absolute error was 0.46 eV (20% of the mean size) in ωB97M-V, 0.55 (23%) in ωB97M(2) and 0.35 (15%) in CCSD(T). So ωB97M-V missed our pass mark (0.5 eV and 15%). On the 26 reactions by which the slabs' methods were checked, the mean absolute error was 0.72 eV (21% of the mean size) in ωB97M-V, 0.85 (25%) in ωB97M(2) and 0.32 (9.4%) in CCSD(T). On the 3 that burn ligands, the mean absolute error was 1.68 eV (2.7% of the mean size) in ωB97M-V, 1.68 (2.7%) in ωB97M(2) and 0.32 (2.1%) in CCSD(T) (on the 1 that gave a value). No scored case had Rh or Ir.", "enthalpy_at_25_°C_eV": {"CCSD(T)": -0.6, "ωB97M-V": -0.91, "ωB97M(2)": -0.47}}}, "doses": [{"dose": "[RhCl(PF3)2]2", "sum": "RhCl(PF3)2(g) → Rh(s) + 2 PF3(g) + Cl*", "steps": [{"step": "RhCl(PF3)2(g) → RhCl(PF3)2*", "rev-vdW-DF2": [-3.95, 0.0, -0.9, 1.1, 2.5], "r²SCAN+rVV10": [-4.56, 0.0, -2.0, 0.2, 1.8], "optB88-vdW": [-4.0, 0.0, -1.2, 0.9, 2.3], "RPBE": [-2.1, 0.0, 2.7, 3.6, 3.6]}, {"step": "RhCl(PF3)2* → RhCl(PF3)* + PF3*", "rev-vdW-DF2": [-0.25, 0.05, 11.5, 11.6, 11.6], "r²SCAN+rVV10": [-0.18, 0.07, 11.3, 11.4, 11.5], "optB88-vdW": [-0.24, 0.05, 11.4, 11.5, 11.6], "RPBE": [-0.47, 0.07, 11.2, 11.3, 11.4], "bonds_at_the_saddle": "Rh–P 3.25 Å", "log10_prefactor": 12.0}, {"step": "RhCl(PF3)* → RhCl* + PF3*", "rev-vdW-DF2": [-0.11, 0.12, 11.2, 11.4, 11.5], "r²SCAN+rVV10": [-0.1, 0.0, 12.4, 12.4, 12.4], "optB88-vdW": [-0.12, 0.14, 11.0, 11.2, 11.4], "RPBE": [-0.28, 0.34, 8.9, 9.5, 9.9], "bonds_at_the_saddle": "Rh–F 2.54 Å", "log10_prefactor": 12.5}, {"step": "PF3* → PF3(g)", "times": "2", "rev-vdW-DF2": [1.85, 1.85, -2.3, 0.9, 3.2], "r²SCAN+rVV10": [2.31, 2.31, -7.2, -3.1, -0.3], "optB88-vdW": [1.85, 1.85, -2.3, 0.9, 3.1], "RPBE": [1.27, 1.27, 3.9, 6.1, 7.5], "log10_prefactor": 17.2}, {"step": "RhCl* → Rh* + Cl*", "rev-vdW-DF2": [-0.23, 0.17, 10.5, 10.8, 11.0], "r²SCAN+rVV10": [-0.38, 0.08, 11.5, 11.7, 11.7], "optB88-vdW": [-0.2, 0.17, 10.5, 10.8, 11.0], "RPBE": [0.12, 0.41, 8.0, 8.7, 9.3], "bonds_at_the_saddle": "Rh–Cl 2.54 Å", "log10_prefactor": 12.3}, {"step": "Rh* → Rh(s)", "reaction_energy_eV": {"rev-vdW-DF2": -0.83, "r²SCAN+rVV10": -0.84, "optB88-vdW": -0.76, "RPBE": -0.67}}]}, {"dose": "Al(CH3)3", "sum": "1/6 Al(CH3)3(g) + Cl* → 1/6 AlCl3(g) + 1/4 C2H4(g) + 1/2 HCl(g)", "steps": [{"step": "Al(CH3)3(g) → Al(CH3)3*", "times": "1/6", "rev-vdW-DF2": [-2.33, 0.0, 5.0, 4.9, 4.9], "r²SCAN+rVV10": [-2.85, 0.0, 5.0, 4.9, 4.9], "optB88-vdW": [-2.2, 0.0, 5.0, 4.9, 4.9], "RPBE": [-0.78, 0.0, 5.0, 4.9, 4.4]}, {"step": "Al(CH3)3* → Al(CH3)* + 2 CH3*, with no saddle by assumption", "times": "1/6", "note": "Many starts of Al(CH3)3* fell apart as they relaxed on the learned potential PET-MAD, so the simulation lets it split and rejoin with no saddle, beside any path that has one. DFT didn't test that.", "reaction_energy_eV": {"rev-vdW-DF2": -0.93, "r²SCAN+rVV10": -0.89, "optB88-vdW": -0.9, "RPBE": -1.06}}, {"step": "Al(CH3)* → Al* + CH3*", "times": "1/6", "rev-vdW-DF2": [0.23, 0.61, 5.8, 6.9, 7.6], "r²SCAN+rVV10": [0.19, 0.61, 5.8, 6.9, 7.6], "optB88-vdW": [0.31, 0.65, 5.3, 6.5, 7.3], "RPBE": [0.66, 0.97, 1.9, 3.7, 4.9], "bonds_at_the_saddle": "Al–C 2.85 Å", "log10_prefactor": 12.2}, {"step": "CH3* → CH2* + H*", "times": "1/2", "rev-vdW-DF2": [-0.22, 0.34, 10.2, 10.7, 11.0], "r²SCAN+rVV10": [-0.33, 0.34, 10.2, 10.7, 11.1], "optB88-vdW": [-0.08, 0.37, 9.9, 10.4, 10.8], "RPBE": [-0.04, 0.38, 9.7, 10.3, 10.7], "bonds_at_the_saddle": "C–H 1.66 Å", "log10_prefactor": 13.7}, {"step": "CH2* → CH* + H*", "times": "1/2", "rev-vdW-DF2": [-0.77, 0.02, 13.0, 13.1, 13.1], "r²SCAN+rVV10": [-0.81, 0.02, 13.0, 13.1, 13.1], "optB88-vdW": [-0.76, 0.05, 12.9, 12.9, 12.9], "RPBE": [-0.74, 0.03, 13.0, 13.1, 13.1], "bonds_at_the_saddle": "C–H 1.42 Å", "log10_prefactor": 13.3}, {"step": "Al* + Cl* → AlCl*", "times": "1/6", "rev-vdW-DF2": [-0.07, 0.64, 6.1, 7.3, 8.1], "r²SCAN+rVV10": [0.02, 0.76, 4.8, 6.2, 7.2], "optB88-vdW": [-0.15, 0.58, 6.7, 7.7, 8.5], "RPBE": [-0.59, 0.45, 8.1, 8.9, 9.5], "bonds_at_the_saddle": "Al–Cl 2.67 Å", "log10_prefactor": 12.9}, {"step": "AlCl* + Cl* → AlCl2*", "times": "1/6", "rev-vdW-DF2": [0.65, 0.65, 5.3, 6.5, 7.4], "r²SCAN+rVV10": [0.76, 0.76, 4.5, 5.8, 6.8], "optB88-vdW": [0.57, 0.61, 5.8, 7.0, 7.7], "RPBE": [0.45, 0.56, 6.3, 7.3, 8.1], "bonds_at_the_saddle": "Al–Cl 2.38 Å", "log10_prefactor": 12.3}, {"step": "AlCl2* + Cl* → AlCl3*, with no saddle by assumption", "times": "1/6", "note": "Many starts of AlCl3* fell apart as they relaxed on the learned potential PET-MAD, so the simulation lets it split and rejoin with no saddle, beside any path that has one. DFT didn't test that.", "reaction_energy_eV": {"rev-vdW-DF2": 0.44, "r²SCAN+rVV10": 0.52, "optB88-vdW": 0.36, "RPBE": 0.35}}, {"step": "AlCl3* → AlCl3(g)", "times": "1/6", "rev-vdW-DF2": [2.42, 2.42, -8.6, -4.3, -1.3], "r²SCAN+rVV10": [2.83, 2.83, -12.9, -7.9, -4.4], "optB88-vdW": [2.41, 2.41, -8.5, -4.2, -1.2], "RPBE": [1.2, 1.2, 4.4, 6.5, 7.8], "log10_prefactor": 17.0}, {"step": "CH* → C* + H*", "times": "1/2", "rev-vdW-DF2": [-0.2, 0.64, 7.6, 8.6, 9.3], "r²SCAN+rVV10": [-0.31, 0.61, 8.0, 9.0, 9.6], "optB88-vdW": [-0.14, 0.74, 6.7, 7.8, 8.7], "RPBE": [-0.11, 0.73, 6.7, 7.9, 8.7], "bonds_at_the_saddle": "C–H 1.39 Å", "log10_prefactor": 14.3}, {"step": "Cl* + H* → HCl(g)", "times": "1/2", "note": "No minimum was found for HCl*, whose pieces stand for it.", "rev-vdW-DF2": [2.08, 2.08, -6.7, -2.9, -0.2], "r²SCAN+rVV10": [2.45, 2.45, -10.7, -6.2, -3.0], "optB88-vdW": [2.03, 2.03, -6.2, -2.5, 0.1], "RPBE": [1.33, 1.33, 1.3, 3.7, 5.4], "log10_prefactor": 15.4}, {"step": "2 C* → C2*", "times": "1/4", "rev-vdW-DF2": [1.88, 2.67, -15.5, -10.6, -7.1], "r²SCAN+rVV10": [2.01, 2.8, -16.9, -11.7, -8.0], "optB88-vdW": [1.68, 2.59, -14.7, -9.9, -6.5], "RPBE": [1.75, 2.6, -14.7, -9.9, -6.5], "bonds_at_the_saddle": "C–C 1.80 Å", "log10_prefactor": 12.9}, {"step": "C2* + H* → CHC*", "times": "1/4", "rev-vdW-DF2": [-0.84, 0.66, 5.7, 6.9, 7.8], "r²SCAN+rVV10": [-0.73, 0.76, 4.6, 6.1, 7.1], "optB88-vdW": [-0.82, 0.67, 5.6, 6.8, 7.7], "RPBE": [-0.9, 0.65, 5.8, 7.0, 7.8], "bonds_at_the_saddle": "C–H 1.63 Å", "log10_prefactor": 12.7}, {"step": "CHC* + H* → C2H2*", "times": "1/4", "rev-vdW-DF2": [-0.09, 0.69, 5.5, 6.8, 7.7], "r²SCAN+rVV10": [0.01, 0.76, 4.8, 6.2, 7.2], "optB88-vdW": [-0.17, 0.69, 5.4, 6.7, 7.7], "RPBE": [-0.16, 0.68, 5.6, 6.9, 7.8], "bonds_at_the_saddle": "C–H 1.54 Å", "log10_prefactor": 12.8}, {"step": "C2H2* + H* → CH2CH*", "times": "1/4", "rev-vdW-DF2": [0.6, 0.7, 5.3, 6.6, 7.6], "r²SCAN+rVV10": [0.66, 0.75, 4.7, 6.2, 7.2], "optB88-vdW": [0.59, 0.71, 5.1, 6.5, 7.4], "RPBE": [0.56, 0.68, 5.5, 6.8, 7.7], "bonds_at_the_saddle": "C–H 1.51 Å", "log10_prefactor": 12.8}, {"step": "CH2CH* + H* → C2H4*", "times": "1/4", "rev-vdW-DF2": [0.2, 0.59, 6.4, 7.6, 8.4], "r²SCAN+rVV10": [0.32, 0.61, 6.1, 7.4, 8.2], "optB88-vdW": [0.06, 0.58, 6.5, 7.6, 8.5], "RPBE": [-0.02, 0.54, 6.9, 8.0, 8.8], "bonds_at_the_saddle": "C–H 1.56 Å", "log10_prefactor": 12.8}, {"step": "C2H4* → C2H4(g)", "times": "1/4", "rev-vdW-DF2": [1.43, 1.43, 1.3, 3.9, 5.6], "r²SCAN+rVV10": [1.67, 1.67, -1.2, 1.8, 3.9], "optB88-vdW": [1.4, 1.4, 1.7, 4.2, 5.9], "RPBE": [0.66, 0.66, 9.5, 10.6, 11.4], "log10_prefactor": 16.5}]}]}, "competing_reactions": {"fastest_steps_of_each_reactant_and_ligand": {"RhCl(PF3)2*": [{"step": "RhCl(PF3)2* → Rh(PF3)2* + Cl*, with no saddle by assumption", "note": "Many starts of RhCl(PF3)2* fell apart as they relaxed on the learned potential PET-MAD, so the simulation lets it split and rejoin with no saddle, beside any path that has one. DFT didn't test that.", "reaction_energy_eV": {"rev-vdW-DF2": -0.36, "r²SCAN+rVV10": -0.57, "optB88-vdW": -0.26, "RPBE": 0.02}}, {"step": "RhCl(PF3)2* → RhCl(PF3)* + PF3*", "values": "as above"}, {"step": "RhCl(PF3)2* → Rh(PF3)2* + Cl*", "rev-vdW-DF2": [-0.36, 0.21, 9.9, 10.2, 10.5], "r²SCAN+rVV10": [-0.57, 0.23, 9.7, 10.1, 10.4], "optB88-vdW": [-0.26, 0.22, 9.7, 10.1, 10.4], "RPBE": [0.02, 0.21, 9.9, 10.3, 10.5], "bonds_at_the_saddle": "Rh–Cl 3.23 Å", "log10_prefactor": 12.1}, {"step": "RhCl(PF3)2* → RhCl(PF3)2(g)", "rev-vdW-DF2": [3.95, 3.95, -24.0, -16.8, -11.8], "r²SCAN+rVV10": [4.56, 4.56, -30.5, -22.2, -16.4], "optB88-vdW": [4.0, 4.0, -24.5, -17.3, -12.2], "RPBE": [2.1, 2.1, -4.3, -0.6, 2.0], "log10_prefactor": 17.9}], "Al(CH3)3*": [{"step": "Al(CH3)3* → Al(CH3)2* + CH3*", "rev-vdW-DF2": [-0.2, 0.03, 13.0, 13.1, 13.1], "r²SCAN+rVV10": [-0.18, 0.08, 13.0, 13.1, 13.1], "optB88-vdW": [-0.2, 0.01, 13.0, 13.1, 13.1], "RPBE": [-0.26, 0.0, 13.0, 13.1, 13.1], "bonds_at_the_saddle": "Al–C 2.79 Å", "log10_prefactor": 13.4}, {"step": "Al(CH3)3* → Al(CH3)* + 2 CH3*, with no saddle by assumption", "values": "as above"}, {"step": "Al(CH3)3* → Al(CH3)3(g)", "rev-vdW-DF2": [2.33, 2.33, -5.1, -0.9, 2.0], "r²SCAN+rVV10": [2.85, 2.85, -10.7, -5.5, -1.9], "optB88-vdW": [2.2, 2.2, -3.7, 0.3, 3.0], "RPBE": [0.78, 0.78, 11.5, 12.8, 13.1], "log10_prefactor": 19.6}], "PF3*": [{"step": "PF3* → PF2* + F*", "rev-vdW-DF2": [0.05, 0.91, 3.4, 5.0, 6.2], "r²SCAN+rVV10": [-0.06, 0.97, 2.8, 4.5, 5.8], "optB88-vdW": [0.11, 0.93, 3.2, 4.9, 6.1], "RPBE": [0.24, 1.09, 1.5, 3.4, 4.8], "bonds_at_the_saddle": "F–P 2.28 Å", "log10_prefactor": 13.1}, {"step": "PF3* → PF3(g)", "values": "as above"}], "CH3*": [{"step": "CH3* → CH2* + H*", "values": "as above"}, {"step": "CH3* → CH3(g)", "rev-vdW-DF2": [2.21, 2.21, -6.4, -2.5, 0.2], "r²SCAN+rVV10": [2.2, 2.2, -6.3, -2.4, 0.3], "optB88-vdW": [2.13, 2.13, -5.6, -1.8, 0.8], "RPBE": [1.59, 1.59, 0.2, 3.0, 4.9], "log10_prefactor": 16.9}]}, "the_precursor_alone": {"about": "One dose and purge of the precursor on the clean face at 400 °C, in rev-vdW-DF2's simulation.", "gases_given_off_less_taken_up_per_nm2": {"PF3(g)": 17, "[RhCl(PF3)2]2(g)": -2.9, "RhCl(PF3)2(g)": -2.8, "Cl2(g)": 0.82}, "left_on_each_nm2": {"Cl*": 6.9}, "doubt": "For its gases to leave at 400 °C, the model's crowding has to weaken their binding: Cl2's by at least 2.6 eV. On a real face they may stay, or react in another way.", "one_of_its_routes": "[RhCl(PF3)2]2(g) → 2 Rh(s) + 4 PF3(g) + 2 Cl*", "steps": [{"step": "[RhCl(PF3)2]2(g) → 2 RhCl(PF3)2*", "rev-vdW-DF2": [-5.56, 0.0, 3.5, 3.5, 3.4], "r²SCAN+rVV10": [-6.58, 0.0, 3.5, 3.5, 3.4], "optB88-vdW": [-5.61, 0.0, 3.5, 3.5, 3.4], "RPBE": [-2.56, 0.0, 3.5, 2.3, 0.3]}, {"step": "RhCl(PF3)2* → RhCl(PF3)* + PF3*", "times": "2", "values": "as above"}, {"step": "RhCl(PF3)* → RhCl* + PF3*", "times": "2", "values": "as above"}, {"step": "PF3* → PF3(g)", "times": "4", "values": "as above"}, {"step": "RhCl* → Rh* + Cl*", "times": "2", "values": "as above"}, {"step": "Rh* → Rh(s)", "times": "2", "values": "as above"}]}, "by_thermodynamics": {"about": "Each reactant's most favourable overall reaction by itself or with the film, whatever its rate, among the calculated solids and this network's gases, by rev-vdW-DF2's free energy at 300 °C.", "[RhCl(PF3)2]2": {"reaction": "[RhCl(PF3)2]2(g) → 2 Rh(s) + 4 PF3(g) + Cl2(g)", "electronic energy, and free energy at 200, 300 and 400 °C with each gas at 1 bar, in eV": {"rev-vdW-DF2": [3.83, 0.48, -0.14, -0.76], "r²SCAN+rVV10": [5.17, 1.83, 1.2, 0.59], "optB88-vdW": [3.93, 0.59, -0.03, -0.65], "RPBE": [3.63, 0.29, -0.34, -0.95]}, "agreement": "The functionals disagree on the sign at 300 °C, where they differ by up to 1.54 eV, or 360% of its mean size."}, "Al(CH3)3": {"reaction": "Rh(s) + Al(CH3)3(g) → RhAl(s) + 3/4 C(s) + 9/4 CH4(g)", "electronic energy, and free energy at 200, 300 and 400 °C with each gas at 1 bar, in eV": {"rev-vdW-DF2": [-3.41, -3.72, -3.79, -3.85], "r²SCAN+rVV10": [-3.62, -3.93, -4.0, -4.06], "optB88-vdW": [-3.25, -3.56, -3.63, -3.69], "RPBE": [-3.27, -3.58, -3.65, -3.71]}, "agreement": "The functionals agree on the sign at 300 °C, where they differ by up to 0.37 eV, or 10% of its mean size."}}, "decomposition_in_the_gas": {"method": "Single points in Gaussian bases in our DFT code, on PBE0-D3(BJ) structures, for the single steps that a search with the learned potential OrbMol-v2 found likeliest. Saddles have transition-state theory's rates, and bonds that break without one a ceiling, from rejoining at every collision. The rates are for 10 Pa of the vapour in 100 Pa of N2, and are forward ones alone, so less is lost where the products rejoin. Surfaces, chains and routes of several steps aren't counted, and can be far faster. Against 5 measured rates of silanes' and aluminium alkyls' eliminations at high pressure, the rates were off by a mean factor of 18.1 in ωB97M-V, 19.8 in PBE0-D3(BJ) and 86.0 in r²SCAN-D4. As free-energy barriers, in ωB97M-V, 8 differences between them of over 0.2 eV (0.68 on average) were 29% off, and 100% had the right sign. So ωB97M-V missed our pass mark (tenfold, with differences under 50% off and 85% right in sign). No transition metal's rate was checked, nor the slowing at low pressure. These rates aren't in the simulation.", "[RhCl(PF3)2]2": {"fastest_at_400_°C": "Rh2Cl2(PF3)4 → Rh2Cl2(PF3)3 + PF3", "log10 of a ceiling on the calculated channels' forward rate per second at 200, 300 and 400 °C": {"ωB97M-V": [-3.0, 1.0, 3.8], "PBE0-D3(BJ)": [-5.1, -0.7, 2.4], "r²SCAN-D4": [-7.0, -2.3, 1.1], "ωB97M(2)": [-5.8, -1.3, 1.9]}, "notes_on_the_results": {"doubts": ["The splitting of Rh2Cl2(PF3)4 isn't counted as decomposition. In ωB97M-V, under 0.1% of the formula units in 10 Pa are single RhCl(PF3)2 at 100 °C, and 0.626% at 400 °C. The total lacks their reactions with each other, and the oligomers' own channels, but for a neutral ligand's loss."]}}, "Al(CH3)3": {"fastest_at_400_°C": "Al(CH3)3 → Al(CH3)2 + CH3", "log10 of a ceiling on the calculated channels' forward rate per second at 200, 300 and 400 °C": {"ωB97M-V": [-21.6, -14.8, -9.9], "PBE0-D3(BJ)": [-18.9, -12.6, -8.1], "r²SCAN-D4": [-17.6, -11.4, -7.1], "ωB97M(2)": [-21.1, -14.3, -9.6], "CCSD(T)": [-20.3, -13.7, -9.0]}}}}, "simulated_growth": {"about": "Simulated every 25 °C. Growth is the metal's atoms a nm² in the last cycle, and counts from 0.15. It's unlimited, as in chemical vapour deposition, if it's over 30 or if a dose of the precursor by itself still deposits over a quarter as much after 200 to 1,900 s of it, on the shared steps, which lack any traps or routes that this cycle's add. That deposit may then still be changing, by tenfold or more. What one reactant deposits otherwise is named at about that share, and etching is a net loss of the metal. Such rates assume an endless supply of gas. Self-limited growth needn't be saturated, since the cycle may clear the residues that stop a reactant by itself. A window is where growth is self-limited, the metal's share of the deposit is within 9 at.% of the film's, the precursor doesn't go on depositing with its residues, and no foreign solid is named. One is named only if it's favoured at the end of every dose (in unlimited growth, of the precursor's), among the elements and the incomplete set of compounds, nearly all binary, that were calculated. The face also has to hold over one atom a nm² of each of its foreign elements, even if only in whole ligands, so a solid may be favoured within a window too. Of several, the one that gains most for each of its atoms is named, though another may be more stable. All four functionals put every checked deposition from a halide, a carbonyl or RuO4 too far uphill, by about half of its enthalpy's mean size, so a lack of growth, or etching, may be false even where they agree.", "doubt": "Near or below the simulated amounts of C*, DFT's layers rebuild the face or react, so their saturation is unsure, and a real face may go on reacting.", "rev-vdW-DF2": {"outcomes": {"50 to 650 °C": "no growth of Rh, with solid C favoured"}, "°C": [100, 150, 200, 250, 300, 350, 400], "Rh in a cycle": [0, 0, 0, 0, 0, 0, 0], "Rh from the precursor alone": [0, 0, 0, 0, 0.012, 0.27, 1.6], "still_changing_in_the_last_cycle": "600 °C", "at_400_°C_where_the_cycles_give_no_growth": {"left_on_each_nm2": {"C*": 15, "Al*": 13, "AlCl*": 4.8, "Al(CH3)*": 4.0}}}, "r²SCAN+rVV10": {"outcomes": {"50 to 650 °C": "no growth of Rh, with solid C favoured"}, "°C": [100, 150, 200, 250, 300, 350, 400], "Rh in a cycle": [0, 0, 0, 0, 0, 0, 0], "Rh from the precursor alone": [0, 0, 0, 0, 0, 0, 0.098], "at_400_°C_where_the_cycles_give_no_growth": {"left_on_each_nm2": {"C*": 16, "Al*": 12, "AlCl*": 6.6, "Al(CH3)*": 2.3}}}, "optB88-vdW": {"outcomes": {"50 to 650 °C": "no growth of Rh, with solid C favoured"}, "°C": [100, 150, 200, 250, 300, 350, 400], "Rh in a cycle": [0, 0, 0, 0, 0, 0, 0], "Rh from the precursor alone": [0, 0, 0, 0, 0.015, 0.14, 1.4], "still_changing_in_the_last_cycle": "600 to 650 °C", "at_400_°C_where_the_cycles_give_no_growth": {"left_on_each_nm2": {"C*": 14, "Al*": 13, "Al(CH3)*": 4.7, "AlCl*": 4.1}, "most_limiting_step": "C2H2* → C2H2(g), in the dose and purge of Al(CH3)3. Its barrier on the bare face is 3.20 eV. Made ten times faster both ways, it raises the growth a few cycles later from 8.7e-05 to 0.00069, the most of 14 tried that pile up no residue. Over the last 20 of 200 more cycles the mean growth is 0.012 with that haste, and 0.00026 without."}}, "RPBE": {"outcomes": {"50 to 650 °C": "no growth of Rh, with solid C favoured"}, "°C": [100, 150, 200, 250, 300, 350, 400], "Rh in a cycle": [0, 0, 0, 0, 0, 0, 0], "Rh from the precursor alone": [0, 0, 0, 0.009, 0.11, 0.98, 6.2], "at_400_°C_where_the_cycles_give_no_growth": {"left_on_each_nm2": {"C*": 12, "Al*": 11, "Al(CH3)*": 6.0, "AlCl*": 0.88}, "most_limiting_step": "Rh(PF3)2* → Rh(PF3)* + PF3*, in the dose and purge of [RhCl(PF3)2]2. Its barrier on the bare face is 0.00 eV. Made ten times faster both ways, it raises the growth a few cycles later from 1.2e-06 to 1e-05, the most of 25 tried that pile up no residue. Over the last 20 of 200 more cycles the mean growth is 1.7e-05 with that haste, and 2e-06 without."}}, "rev-vdW-DF2, if every adsorbate crowds every other": {"50 to 650 °C": "no growth of Rh, with solid C favoured"}, "rev-vdW-DF2, if a metal atom can join or leave the film with one halogen, as at a kink": {"50 to 650 °C": "no growth of Rh, with solid C favoured"}}, "one_simulated_cycle": {"about": "Cycle 100 of rev-vdW-DF2's simulation at 400 °C, on each nm². Only the largest amounts are given.", "doses": [{"dose": "[RhCl(PF3)2]2", "gases_given_off_less_taken_up": {}, "left_after_its_purge": {"C*": 15, "Al*": 13, "AlCl*": 4.8, "Al(CH3)*": 4.0}}, {"dose": "Al(CH3)3", "gases_given_off_less_taken_up": {"CH4(g)": 0.0086, "Al(CH3)3(g)": -0.0081}, "left_after_its_purge": {"C*": 15, "Al*": 13, "AlCl*": 4.8, "Al(CH3)*": 4.0}}], "atoms_still_piling_up_in_each_cycle": {"Al": 0.0078}}, "simulated_window_up_to_400_°C": {"rev-vdW-DF2": "none", "r²SCAN+rVV10": "none", "optB88-vdW": "none", "RPBE": "none", "agreement": "No functional has one.", "rev-vdW-DF2, if every adsorbate crowds every other": "none", "rev-vdW-DF2, if a metal atom can join or leave the film with one halogen, as at a kink": "none"}}